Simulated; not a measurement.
{"material": "amorphous SiO₂/largely crystalline HfO₂ with an oxide layer of 75% Sc and 25% La", "family": "dipole layers between amorphous silica and largely crystalline hafnia", "design": {"dopant": "La", "codopant": "Sc", "share": 75}, "added_cations_1e14_per_cm2": {"La": 1.81, "Sc": 5.44}, "method": "Learned potentials made this structure. NEP89 quenched the two films, and PET-MAD relaxed them, and then, with every mass set to 25 u, melted the middle of the stack at 5000 K, held it at 3200 K for 4.5 ps, cooled it to 1400 K in 9 ps and then to 100 K, and relaxed it. r²SCAN at 500 eV (PAW, Γ point, dipole correction) then relaxed it for up to 12 steps, towards 0.12 eV/Å. Atoms tagged 0 stayed where the potentials put them, and those tagged 2 moved as one body. The undoped stacks' and crystalline oxides' values were calculated beforehand in the DFT code, with the same PAW files. A threshold shift is the vacuum step of a blank, which is the same stack with a layer of HfO₂, less this stack's.", "check_against_measurements": "This method missed its check: for six elements, differences between mean shifts were 0.32 V off, where 0.25 was allowed and predicting no change gives 0.44. That supports a large change's direction, and not its size. The other quantities are unchecked. Measured with Sc alone, in other stacks: −0.05 V for a whole film of its oxide, with fixed charge taken out (Adachi et al., ECS Transactions 11(4), 157, 2007).", "limits": "There is no silicon channel, gate metal or fixed charge, and the layer was put at the interface by hand. The potentials have no explicit long-range electrostatics. PET-MAD's energies favour large dipoles more than r²SCAN's do, so it probably exaggerates differences between layers. The slab's free faces can set its gap. The melt's height is fixed by an assumed volume for each oxide, which the added thickness mostly repeats.", "note": "This is one small glass. Its step scatters from glass to glass by 0.6 to 1.2 V, depending on the layer, so only the mean of many is a prediction. A state's shares are as the DFT code divides it among the atoms, and another division would give other shares.", "zero_of_the_shifts": "The blank only adds HfO₂ to HfO₂, which should shift nothing, yet its vacuum step lies 0.26 ± 0.05 V from that of the stack with no layer, for an unknown cause. So the zero of these shifts is unsure by about that much, and those from the blank were mostly more negative than the measured ones.", "threshold_shift_of_all_cells_V": {"mean": -0.344, "standard_error": 0.061, "cells": 128, "mean_from_the_stack_with_no_layer": -0.079}, "r2SCAN": {"vacuum_step_hafnia_less_silica_eV": -1.182, "slab_gap_eV": 4.132, "highest_filled_state_shares": {"O": 0.94, "Si": 0.04, "Hf": 0.0, "La": 0.02, "Sc": 0.0}, "lowest_empty_state_shares": {"O": 0.38, "Si": 0.01, "Hf": 0.33, "La": 0.01, "Sc": 0.28}, "threshold_shift_V": -0.207, "largest_force_left_eV_per_angstrom": 0.111, "dopants": {"La": {"effective_coordination_number": 3.9, "oxygen_bond_angstrom": 2.329, "share_of_its_oxygens_on_Si": 0.67, "share_of_its_oxygens_on_Hf": 0.22}, "Sc": {"effective_coordination_number": 5.17, "oxygen_bond_angstrom": 2.084, "share_of_its_oxygens_on_Si": 0.48, "share_of_its_oxygens_on_Hf": 0.56}}, "Si_O_Si_bridges": 40, "oxygens_on_one_Si": 16, "O_O_bonds": 0}, "structure_from_the_learned_potentials": {"cell_angstrom": [10.5, 10.5, 29.0], "elements": "O O O Si O O Si Si O O O O O O Si O O Si Si O O O Si O O Si Si Si Si O O O Si Si O O O O O O O O O Si O Si O O O O O O Si Si Si O Si O Si O Si O O Si O Si Si O O O O O O O Hf O O O Hf O O O Hf O O O O Hf Hf Hf O Hf Hf Hf O Hf Hf O Hf O Hf Hf O O O Hf Hf O O O O O Hf O O O Hf O O O Hf Hf O Hf O Hf Hf O O O O O O O O O Hf O O O O O O O La O Sc O O O O Sc O Sc O O O O O Sc O Sc Sc La", "tags": "00101011101100111000011000001111010101111000110011001100011111110000110021212221121112122211212111211121221221111212221222212111111222112222121211111111111111111111", "positions_angstrom": [[1.993, 1.491, 9.01], [4.124, 2.274, 7.613], [0.27, 9.248, 13.425], [9.264, 4.665, 6.088], [8.934, 9.189, 10.335], [5.684, 2.677, 5.581], [4.574, 10.16, 9.741], [3.06, 3.394, 11.554], [8.032, 0.967, 10.265], [8.797, 4.752, 7.643], [5.404, 8.97, 10.505], [0.937, 5.897, 10.095], [2.145, 7.383, 8.073], [10.11, 0.345, 8.765], [6.764, 5.668, 10.508], [9.418, 7.284, 12.068], [3.364, 3.396, 9.953], [0.971, 0.713, 8.002], [4.201, 2.12, 6.007], [4.209, 0.537, 5.645], [8.827, 8.846, 6.098], [4.529, 3.124, 12.223], [8.658, 10.393, 9.317], [0.707, 1.694, 6.719], [6.186, 9.282, 6.077], [2.077, 8.446, 6.84], [9.853, 7.606, 6.408], [4.667, 9.713, 6.466], [8.602, 10.124, 16.213], [3.581, 6.304, 14.938], [7.494, 5.006, 11.77], [6.598, 4.684, 9.228], [0.854, 7.152, 9.037], [8.357, 2.26, 11.176], [7.365, 2.613, 7.712], [5.46, 6.461, 11.074], [4.688, 10.034, 8.054], [4.85, 7.96, 13.157], [1.738, 7.255, 12.386], [0.83, 8.436, 10.007], [7.335, 10.015, 17.321], [10.065, 7.369, 8.034], [2.804, 2.816, 5.434], [7.881, 3.848, 8.63], [5.159, 1.067, 10.407], [5.436, 1.74, 11.9], [1.689, 9.894, 7.445], [1.978, 3.761, 7.711], [9.575, 2.083, 12.201], [7.761, 6.866, 9.942], [3.549, 8.567, 6.165], [7.71, 10.076, 8.101], [4.094, 7.781, 14.584], [1.354, 5.792, 11.699], [2.926, 2.761, 8.58], [8.186, 3.61, 5.415], [1.425, 3.113, 6.326], [3.097, 9.961, 10.286], [8.362, 7.88, 11.019], [10.28, 4.976, 16.151], [5.605, 7.95, 11.737], [6.938, 2.359, 11.96], [9.66, 0.896, 16.146], [1.321, 8.055, 13.747], [9.304, 6.249, 5.672], [7.235, 2.443, 6.09], [7.643, 9.903, 6.491], [7.726, 0.898, 5.799], [8.683, 3.344, 9.953], [2.091, 2.272, 12.206], [0.268, 4.088, 5.755], [0.856, 7.983, 5.856], [8.352, 4.832, 23.532], [2.243, 3.654, 14.832], [1.808, 3.08, 23.156], [9.422, 3.124, 18.048], [8.35, 1.333, 23.528], [0.336, 10.081, 21.771], [9.723, 8.33, 22.057], [1.444, 3.065, 17.829], [9.746, 10.073, 18.218], [0.334, 3.082, 21.769], [5.512, 8.373, 17.961], [4.202, 1.383, 19.789], [9.44, 8.309, 19.97], [3.059, 10.087, 21.573], [0.728, 6.981, 14.806], [1.809, 10.08, 23.158], [1.809, 6.579, 23.152], [7.059, 6.58, 23.16], [2.257, 0.887, 14.747], [2.742, 2.986, 19.441], [4.475, 8.332, 22.055], [8.041, 3.001, 19.451], [3.103, 8.332, 23.524], [8.18, 10.089, 19.438], [8.251, 6.597, 19.498], [4.482, 10.106, 17.982], [7.055, 3.08, 23.157], [1.912, 9.828, 17.512], [5.347, 1.602, 17.969], [5.594, 4.842, 18.336], [0.66, 1.331, 23.584], [1.73, 4.816, 19.756], [3.103, 4.83, 23.523], [9.722, 1.33, 22.057], [1.872, 5.443, 15.582], [5.912, 8.334, 23.585], [5.585, 3.079, 21.767], [9.836, 6.636, 18.133], [9.314, 8.515, 16.158], [4.54, 1.359, 16.077], [2.9, 10.036, 19.394], [3.061, 6.582, 21.569], [7.975, 10.034, 14.698], [5.587, 6.582, 21.77], [4.47, 1.33, 22.057], [0.662, 4.833, 23.582], [4.29, 8.32, 19.788], [8.31, 10.081, 21.574], [7.058, 10.081, 23.157], [9.721, 4.831, 22.057], [8.353, 8.33, 23.53], [2.953, 6.51, 19.388], [0.662, 8.328, 23.583], [8.914, 6.493, 16.274], [0.284, 4.675, 18.294], [2.713, 4.94, 11.845], [8.232, 6.602, 14.425], [1.777, 8.214, 19.547], [4.193, 3.297, 18.018], [8.309, 6.581, 21.574], [0.337, 6.58, 21.763], [5.91, 4.83, 23.582], [9.377, 1.369, 19.936], [9.474, 4.847, 19.928], [4.474, 4.83, 22.053], [5.909, 1.33, 23.583], [3.056, 3.076, 21.57], [3.101, 1.332, 23.532], [6.684, 3.181, 17.8], [8.307, 3.084, 21.573], [6.984, 8.291, 19.323], [5.589, 10.082, 21.764], [1.173, 10.205, 11.158], [2.703, 8.706, 14.401], [0.344, 8.471, 18.211], [7.279, 6.273, 17.477], [1.921, 6.01, 17.528], [4.287, 4.917, 19.931], [4.952, 0.888, 13.167], [3.264, 10.205, 16.052], [6.972, 4.897, 19.741], [0.106, 1.439, 18.095], [4.762, 8.55, 15.861], [1.685, 1.183, 19.516], [6.895, 1.212, 19.374], [0.287, 4.953, 12.598], [7.194, 8.289, 12.142], [8.796, 8.546, 13.859], [4.561, 6.588, 17.943], [3.751, 2.083, 14.302], [8.944, 5.513, 12.887], [0.457, 2.193, 14.147]]}, "structure_after_r2SCAN": {"cell_angstrom": [10.5, 10.5, 29.0], "elements": "O O O Si O O Si Si O O O O O O Si O O Si Si O O O Si O O Si Si Si Si O O O Si Si O O O O O O O O O Si O Si O O O O O O Si Si Si O Si O Si O Si O O Si O Si Si O O O O O O O Hf O O O Hf O O O Hf O O O O Hf Hf Hf O Hf Hf Hf O Hf Hf O Hf O Hf Hf O O O Hf Hf O O O O O Hf O O O Hf O O O Hf Hf O Hf O Hf Hf O O O O O O O O O Hf O O O O O O O La O Sc O O O O Sc O Sc O O O O O Sc O Sc Sc La", "tags": "00101011101100111000011000001111010101111000110011001100011111110000110021212221121112122211212111211121221221111212221222212111111222112222121211111111111111111111", "positions_angstrom": [[1.993, 1.491, 9.01], [4.124, 2.274, 7.613], [0.193, 9.136, 13.268], [9.264, 4.665, 6.088], [8.868, 9.049, 10.207], [5.684, 2.677, 5.581], [4.616, 10.155, 9.675], [2.973, 3.375, 11.49], [8.414, 0.917, 10.54], [8.797, 4.752, 7.643], [5.651, 9.104, 10.359], [0.947, 5.876, 10.077], [2.145, 7.383, 8.073], [10.11, 0.345, 8.765], [6.603, 5.648, 10.307], [9.441, 6.985, 11.764], [3.396, 3.424, 9.921], [0.971, 0.713, 8.002], [4.201, 2.12, 6.007], [4.209, 0.537, 5.645], [8.827, 8.846, 6.098], [4.397, 2.993, 12.208], [8.677, 10.374, 9.348], [0.707, 1.694, 6.719], [6.186, 9.282, 6.077], [2.077, 8.446, 6.84], [9.853, 7.606, 6.408], [4.667, 9.713, 6.466], [8.633, 9.992, 15.773], [3.655, 6.192, 14.456], [7.26, 5.015, 11.609], [6.499, 4.588, 9.094], [0.854, 7.152, 9.037], [8.268, 2.387, 11.224], [7.365, 2.613, 7.712], [5.313, 6.539, 10.732], [4.688, 10.034, 8.054], [4.79, 8.045, 12.83], [1.775, 7.268, 12.328], [0.824, 8.437, 10.0], [7.374, 10.076, 16.903], [10.065, 7.369, 8.034], [2.804, 2.816, 5.434], [7.881, 3.848, 8.63], [5.086, 1.138, 10.201], [5.32, 1.665, 11.734], [1.689, 9.894, 7.445], [1.978, 3.761, 7.711], [9.227, 2.859, 12.436], [7.68, 6.748, 9.685], [3.549, 8.567, 6.165], [7.71, 10.076, 8.101], [4.123, 7.697, 14.245], [1.395, 5.812, 11.671], [2.926, 2.761, 8.58], [8.186, 3.61, 5.415], [1.425, 3.113, 6.326], [3.206, 9.799, 10.3], [8.38, 7.663, 10.789], [10.505, 4.606, 15.679], [5.63, 7.955, 11.478], [6.779, 2.325, 11.798], [9.776, 0.688, 15.71], [1.276, 8.024, 13.676], [9.304, 6.249, 5.672], [7.235, 2.443, 6.09], [7.643, 9.903, 6.491], [7.726, 0.898, 5.799], [8.664, 3.363, 9.949], [1.892, 2.268, 11.961], [0.268, 4.088, 5.755], [0.856, 7.983, 5.856], [8.622, 4.53, 23.069], [2.456, 3.488, 14.554], [2.078, 2.778, 22.693], [9.721, 2.78, 17.6], [8.62, 1.031, 23.065], [0.607, 9.779, 21.308], [9.993, 8.028, 21.594], [1.724, 2.707, 17.4], [9.827, 9.773, 17.703], [0.605, 2.78, 21.306], [5.64, 8.09, 17.553], [4.471, 1.077, 19.356], [9.698, 8.018, 19.51], [3.33, 9.786, 21.11], [0.731, 7.004, 14.816], [2.079, 9.779, 22.695], [2.079, 6.277, 22.689], [7.33, 6.278, 22.697], [2.274, 0.788, 14.552], [3.05, 2.705, 18.986], [4.745, 8.03, 21.591], [8.327, 2.714, 18.999], [3.373, 8.031, 23.061], [8.358, 9.829, 19.008], [8.518, 6.278, 19.013], [4.594, 9.822, 17.581], [7.326, 2.778, 22.694], [1.948, 9.746, 17.204], [5.68, 1.243, 17.547], [5.891, 4.516, 17.878], [0.93, 1.03, 23.121], [1.985, 4.515, 19.29], [3.373, 4.528, 23.06], [9.993, 1.029, 21.594], [1.991, 5.291, 15.096], [6.182, 8.032, 23.122], [5.855, 2.778, 21.303], [10.132, 6.35, 17.668], [9.1, 8.306, 15.733], [4.704, 1.092, 15.733], [3.099, 9.786, 19.009], [3.332, 6.28, 21.105], [8.004, 9.944, 14.259], [5.858, 6.28, 21.307], [4.74, 1.028, 21.594], [0.932, 4.531, 23.119], [4.555, 8.01, 19.353], [8.581, 9.779, 21.11], [7.328, 9.779, 22.694], [9.991, 4.529, 21.594], [8.623, 8.029, 23.067], [3.205, 6.174, 18.917], [0.932, 8.026, 23.12], [9.179, 6.238, 15.814], [0.556, 4.332, 17.817], [2.747, 4.94, 11.785], [8.35, 6.239, 14.058], [2.055, 7.906, 19.043], [4.516, 2.978, 17.583], [8.58, 6.279, 21.111], [0.607, 6.278, 21.3], [6.181, 4.529, 23.118], [9.659, 1.045, 19.484], [9.739, 4.548, 19.443], [4.744, 4.528, 21.589], [6.179, 1.028, 23.12], [3.326, 2.774, 21.106], [3.372, 1.03, 23.069], [6.992, 2.846, 17.367], [8.577, 2.782, 21.11], [7.264, 8.013, 18.73], [5.859, 9.78, 21.301], [1.305, 10.184, 11.156], [2.708, 8.63, 14.262], [0.517, 8.209, 17.84], [7.602, 5.854, 17.052], [2.191, 5.66, 17.048], [4.542, 4.605, 19.467], [4.862, 0.675, 12.888], [3.348, 10.062, 15.754], [7.229, 4.591, 19.318], [0.411, 1.052, 17.741], [4.883, 8.337, 15.522], [1.94, 0.937, 19.207], [7.142, 0.966, 19.085], [0.462, 5.04, 12.754], [7.22, 8.033, 11.957], [8.719, 8.312, 13.543], [4.823, 6.263, 17.487], [3.814, 1.94, 14.13], [8.956, 5.076, 12.543], [0.446, 2.233, 14.188]]}, "run_times": ["melt and quench of 2 cells with the learned potential PET-MAD, 64 runs (164 atoms): 1,986 to 5,424 s each on 4 vCPUs (AMD EPYC, Intel Xeon).", "r²SCAN relaxation, 128 runs (164 atoms): 110 to 802 s each on 16 vCPUs (AMD EPYC, Intel Xeon).", "HSE06 single point, 4 runs (164 atoms): 373 to 626 s each on 16 vCPUs (AMD EPYC, Intel Xeon)."]}